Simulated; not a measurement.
{"formula": "SrZrV2O8", "space_group": "P-3m1", "property": "orbital make-up of the electronic states", "method": {"name": "r²SCAN, with Löwdin's projections of the states", "program": "our DFT code", "known_error": "In our tests on 61 crystals, our DFT code and VASP agreed within 0.05 eV on a centre and 1 point on a share nine times in ten, but another choice of orbitals often changes a share by 10 to 60% of itself, and typically moves a centre by 0.1 eV, or by 0.3 for an early metal's d and 0.7 for a metal's p."}, "notes": ["Our DFT code projects the states on free atoms' orbitals, made orthogonal by Löwdin's method, and our own script averages over energy, so counts and shares are approximate.", "A shell's centre is the mean energy of the middle 80% of its filled states, over all its element's atoms, and its marks are the means around their 10% and 90% points. Its count includes its share of the bonds, so a formally empty shell has one too.", "What a shell has below the lowest energy that is counted, as in the 2s bands of N, O and F, is left out, so its count can be short.", "Energies are from the valence-band top, and states are counted down to −12 eV. A shell may have gaps between its marks, so its centre is a mean and needn't be a level. Weight in a distant band can pull a mark far out, and the centre too.", "The shares of the highest filled and the lowest empty state are means over any states that are degenerate with them. Those within 0.3 eV can differ, since a flatter band nearby can outweigh that state.", "The rest of the states lies in shells that aren't named, such as most elements' outer s, or in no orbital, as between the atoms. Most metals' empty p shells aren't projected on, so their neighbours' counts and shares take in part of that weight.", "The empty d shell of Sr is projected on for the shares, and not for the counts.", "The d shell of Sr is wide enough to take in part of the neighbours' states, so its weight in the filled states can be too high.", "The remaining notes are on the crystal's structure and ground state.", "In our tests on thirteen oxides of pentavalent V, the gap in r²SCAN was from 13% narrower than the measured one to 30% wider, and more often wider."], "values": {"filled_shells": {"Zr 4d": {"electrons_per_atom": 1.7, "centre_eV": -3.23, "lower_mark_eV": -4.1, "upper_mark_eV": -1.4}, "V 3d": {"electrons_per_atom": 2.9, "centre_eV": -2.97, "lower_mark_eV": -4.1, "upper_mark_eV": -1.8}, "O 2p": {"electrons_per_atom": 4.9, "centre_eV": -1.95, "lower_mark_eV": -3.7, "upper_mark_eV": -0.4}}, "shares_within_0.3_eV_of_the_valence_band_top_percent": {"O 2p": 98, "V 3d": 1, "the rest": 1}, "shares_within_0.3_eV_of_the_conduction_band_bottom_percent": {"V 3d": 61, "Zr 4d": 22, "O 2p": 14, "Sr 4d": 1, "the rest": 2}, "shares_of_the_highest_filled_state_percent": {"O 2p": 99, "the rest": 1}, "shares_of_the_lowest_empty_state_percent": {"V 3d": 63, "Zr 4d": 24, "O 2p": 10, "Sr 4d": 1, "the rest": 1}}, "structure": {"cell": {"a": 5.61, "c": 6.902}, "sites": [["Sr", "1a", 0, 0, 0], ["Zr", "1b", 0, 0, 0.5], ["V", "2d", "1/3", "2/3", 0.2285], ["O", "2d", "1/3", "2/3", 0.9921], ["O", "6i", 0.1637, 0.8363, 0.3062]], "relaxed_in": "r²SCAN", "starting_structure": "a calculated one from the Alexandria database"}, "ground_state": {"method": "r²SCAN", "program": "our DFT code", "energy_above_hull_meV_per_atom": 18, "magnetic_order": "none"}, "run_times": {"this_property": ["Our DFT code, r²SCAN single point with density of states, 2 runs (12 atoms, 100 k-points, 1,152-point k-mesh for the density of states): 13 s each on 16 vCPUs (AMD EPYC).", "Of these, the runs added for the analysis of the shells (methods run: r²SCAN) used 3.5 vCPU-minutes.", "Of these, the runs added for the analysis of the band edges (methods run: r²SCAN) used 3.5 vCPU-minutes.", "A calculation may also rest on runs that weren't added for it."]}}